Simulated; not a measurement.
{"formula": "Ti6Mn5Ru", "space_group": "Immm", "property": "Bader charges", "method": {"name": "r²SCAN, with Bader's analysis of the density", "program": "our DFT code", "known_error": "In our tests on over 100 crystals, our DFT code's and VASP's mean charges of an element differed by 0.01 e in the median, and by about 0.3 e at most, in perchlorates, where our DFT code's match a calculation with all the electrons."}, "notes": ["Sites are numbered by element in the order of the structure's list, and are given only where an element's atoms differ by 0.05 e or more.", "A Bader charge is not an oxidation state: in a salt it's usually smaller, and in an alloy it also counts how the atoms share the space.", "Our own script averages the atoms' charges, and gives any maximum of the density on a bond between two like atoms of a non-metal or metalloid to those atoms.", "Electrons between the atoms, as in an electride, count as an atom's unless the density has a maximum there.", "The remaining notes are on the crystal's structure and ground state.", "r²SCAN can give a metal moments that are too large, or that the real one lacks, and can choose the wrong order."], "structure": {"cell": {"a": 4.275, "b": 6.084, "c": 12.891}, "sites": [["Ti", "4g", 0, 0.2499, 0], ["Ti", "8l", 0, 0.2499, 0.3335], ["Mn", "2b", 0, 0.5, 0.5], ["Mn", "4i", 0, 0, 0.1663], ["Mn", "4j", 0.5, 0, 0.3293], ["Ru", "2c", 0.5, 0.5, 0]], "relaxed_in": "r²SCAN", "starting_structure": "a calculated one from the Alexandria database"}, "values": {"mean_charges_e": {"Ti": 1.15, "Mn": -1.0, "Ru": -1.9}, "charges_of_unlike_sites_e": {"Mn1": -0.97, "Mn2": -1.06, "Mn3": -0.97}, "mean_basin_volumes_Å3": {"Ti": 10.3, "Mn": 16.8, "Ru": 21.6}}, "ground_state": {"method": "r²SCAN", "program": "our DFT code", "energy_above_hull_meV_per_atom": 3, "magnetic_order": "ferrimagnetic"}, "run_times": {"this_property": ["Our DFT code, r²SCAN single point with Bader charges (12 atoms, 540 k-points, spin-polarised): 52 s on 16 vCPUs (AMD EPYC)."]}}